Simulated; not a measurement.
{"formula": "C15H15BrN2O3", "space_group": "P-1", "property": "band gap", "method": {"name": "HSE06, without phonons or spin–orbit coupling, but for the values that name the coupling", "program": "dft", "known_error": ""}, "notes": ["HSE06's band edges were sought on its k-mesh, at points where the ground state's bands lie at or near their edges, and where its own levels pointed to a narrower gap. So a place that symmetry doesn't fix is usually taken from those bands, and is only rough.", "Coordinates of k are in the reciprocal axes of the conventional cell."], "values": {"band_gap_eV": 3.91, "gap_type": "indirect", "valence_top_at": "zone-boundary point k = (0, 0, 0.5)", "conduction_bottom_at": "zone-boundary point k = (0, 0.5, 0.5)", "least_direct_gap_eV": 3.99, "least_direct_gap_at": "near k = (0, 0.33, 0)", "band_gap_with_spin_orbit_eV": 3.91}, "structure": {"cell": {"a": 7.381, "b": 8.064, "c": 12.27, "alpha": 71.17, "beta": 87.22, "gamma": 79.39}, "sites": [["C", "2i", 0.0056, 0.2226, 0.1617], ["C", "2i", 0.0302, 0.1556, 0.2911], ["C", "2i", 0.1762, 0.7754, 0.5517], ["C", "2i", 0.208, 0.1467, 0.8293], ["C", "2i", 0.2006, 0.2486, 0.7138], ["C", "2i", 0.2446, 0.5767, 0.9732], ["C", "2i", 0.24, 0.6385, 0.7592], ["C", "2i", 0.2468, 0.6352, 0.1627], ["C", "2i", 0.2743, 0.7031, 0.0358], ["C", "2i", 0.2873, 0.742, 0.2357], ["C", "2i", 0.3032, 0.8721, -0.0113], ["C", "2i", 0.3159, 0.9757, 0.8673], ["C", "2i", 0.3089, 0.1813, 0.6367], ["C", "2i", 0.4274, 0.9136, 0.7881], ["C", "2i", 0.4246, 1.0164, 0.6727], ["H", "2i", 0.0226, 0.0133, 0.3234], ["H", "2i", 0.0658, 0.7608, 0.5013], ["H", "2i", 0.163, 0.1759, 0.315], ["H", "2i", 0.1126, 0.3784, 0.6851], ["H", "2i", 0.1266, 0.1973, 0.8916], ["H", "2i", 0.1609, 0.485, 0.0278], ["H", "2i", 0.2996, 0.6803, 0.5473], ["H", "2i", 0.2065, 0.8765, 0.207], ["H", "2i", 0.2065, 0.9107, 0.5159], ["H", "2i", 0.2566, 0.6745, 0.3249], ["H", "2i", 0.3008, 0.95, 0.0462], ["H", "2i", 0.3732, 0.4945, 0.9592], ["H", "2i", 0.4326, 0.7534, 0.229], ["H", "2i", 0.4898, 0.0331, 0.3883], ["H", "2i", 0.4826, 0.2154, 0.184], ["O", "2i", 0.1082, 0.1806, 0.0906], ["O", "2i", 0.1888, 0.4954, 0.206], ["O", "2i", 0.3879, 0.5449, 0.7555], ["N", "2i", 0.1237, 0.739, 0.6706], ["N", "2i", 0.1579, 0.6614, 0.8608], ["Br", "2i", 0.3009, 0.32, 0.4781]], "relaxed_in": "r²SCAN+rVV10", "starting_structure": "a measured one from the Crystallography Open Database"}, "ground_state": {"method": "r²SCAN+rVV10", "program": "dft", "energy_above_hull_meV_per_atom": 231, "band_gap_eV": 3.04, "magnetic_order": "none"}, "notes_on_the_results": {"notes": ["Spin–orbit coupling doesn't change the gap in r²SCAN on this structure, and so is taken not to change HSE06's.", "The remaining notes are on the crystal's structure and ground state.", "Its volume ends 9% smaller than in the measured structure from which it began. The calculation leaves out thermal and zero-point expansion."]}, "run_times": {"this_property": ["HSE06 single point with band energies (72 atoms, 12 k-points, bands at 6 k-points): 50 s on 32 vCPUs (Intel Xeon).", "r²SCAN single point, 2 runs (72 atoms): 22 s (18 k-points) and 34 s (75 k-points) on 16 vCPUs (Intel Xeon).", "r²SCAN single point with band energies, 3 runs (72 atoms, 18 k-points): from 27 s (bands at 15 k-points) to 83 s (bands at 96 k-points) on 16 vCPUs (Intel Xeon), summing to 2.4 min.", "r²SCAN+SOC single point with band energies (72 atoms, 18 k-points, with a search for the band edges over many further k-points): 62 s on 16 vCPUs (Intel Xeon).", "Together these used 96 vCPU-minutes.", "Of these, the runs added for a study of the band edges with spin–orbit coupling (methods run: r²SCAN, r²SCAN+SOC) used 69 vCPU-minutes.", "A calculation may also rest on runs that weren't added for it."]}}